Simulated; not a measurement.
{"formula": "KBaGdWO6", "space_group": "F-43m", "property": "refractive index and optical absorption", "method": {"name": "r²SCAN by independent particles, moved to HSE06's gap, without excitons, local fields, phonons or spin–orbit coupling", "program": "dft", "known_error": "We have no test on magnets, and in our tests on 54 other crystals with direct gaps over 1.2 eV, it missed the refractive index measured below the gap by 3% on average."}, "notes": ["In a magnet one shift for all transitions is crude, and those within an ion's own shell, which colour many such crystals, are missing. If p, d or f levels of W form a band edge, spin–orbit coupling mixes them, which can brighten a weak or forbidden transition, though not one that parity forbids. r²SCAN misplaces the f levels of Gd, so the transitions from or to them are unreliable.", "The onsets share the error of HSE06's gap. In our tests on 25 oxides of early transition metals to which it gave 2 to 4 eV, HSE06 missed the measured gap, mostly an edge of absorption, by 0.4 eV on average, and was usually too wide.", "The remaining notes are on the crystal's structure and ground state.", "The gap in r²SCAN is typically 20 to 30% too narrow, by our tests.", "r²SCAN can choose the wrong magnetic order, or give one to a crystal that really has none."], "caution": "The crystal's structure or ground state is in some doubt; see the notes after the results.", "structure": {"cell": {"a": 8.402}, "sites": [["K", "4a", 0, 0, 0], ["Ba", "4b", 0.5, 0.5, 0.5], ["Gd", "4c", 0.25, 0.25, 0.25], ["W", "4d", 0.75, 0.75, 0.75], ["O", "24g", 0.5209, 0.25, 0.25]], "relaxed_in": "r²SCAN", "starting_structure": "a calculated one from the Materials Project"}, "values": {"refractive_index_at_long_wavelengths": 2.07, "electronic_permittivity": 4.28, "refractive_index_at_589_nm": 2.13, "abbe_number": 23, "onset_of_direct_absorption_at_1_per_μm_eV": 4.12, "onset_above_band_gap_eV": 0.25, "onset_of_direct_absorption_at_10_per_μm_eV": 4.67, "direct_absorption_at_589_nm_per_μm": 0, "efficiency_of_an_ideal_solar_cell_0.5_μm_thick_by_direct_absorption_percent": 0.0}, "ground_state": {"method": "r²SCAN", "program": "dft", "energy_above_hull_meV_per_atom": 1, "magnetic_order": "ferromagnetic", "kind_of_order_is_decided_in_this_method": false}, "notes_on_the_results": {"notes": ["Every transition is moved up by 0.97 eV, which makes the least direct gap 3.91 eV, as in HSE06. The band gap in HSE06 is 3.87 eV, and without phonons nothing is absorbed between the two.", "The transition across r²SCAN's least direct gap, at X, is forbidden or nearly so: its Kane energy 2|p|²/m is under 0.01 eV. The first transition at that point whose mean Kane energy is 1 eV or more lies 0.29 eV higher.", "Up to 11 eV, the mean ε₂, smoothed by 0.1 eV, has peaks of 7.8 at 5.8 eV and 4.5 at 9.4 eV.", "The remaining notes are on the crystal's structure and ground state.", "The magnetic order is undecided, since the lowest states are too close to rank with confidence.", "The gap depends on the order: in r²SCAN and on the same k-points, another state, with opposed spins and no net moment, has a gap that is 0.08 eV wider."]}, "run_times": {"this_property": ["HSE06 single point (10 atoms, 4×4×4 k-mesh, spin-polarised): 23 s on 16 vCPUs (AMD EPYC).", "r²SCAN single point with independent-particle optics (10 atoms, 8×8×8 k-mesh, 101 bands, k·p interpolation between the k-points, spin-polarised): 75 s on 4 vCPUs (AMD EPYC).", "r²SCAN single point with independent-particle optics (10 atoms, 8×8×8 k-mesh, 1 k-point for the optics, 39 empty bands, spin-polarised): 67 s on 4 vCPUs (AMD EPYC).", "Together these used 16 vCPU-minutes."]}}